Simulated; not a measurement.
{"formula": "RbLiMn2I8", "space_group": "P-3", "property": "relaxed structure and formation energy", "method": {"name": "r²SCAN+U+rVV10 (U = 1.7 eV on Mn)", "program": "dft", "known_error": "On oxides and halides with a U in our tests, it missed measured formation enthalpies by 0.03 eV per atom and volumes by 2% on average. Its competing phases and elements may have used any of our builds. Put on one zero, their energies agreed within 0.13 meV per atom in nine of ten, but about one magnetic run in fifty ended in another state."}, "notes": ["A learned potential took the relaxation's first steps, and DFT finished it. No distortion of lower symmetry was looked for, except any that an order of spins or orbitals brings, so the crystal may be unstable against one.", "The values with spin–orbit coupling rest on a further run, with no atom moved and the spins started along c. All the others leave it out.", "The hull is built from a list of measured and predicted phases of these elements, in the same method. Most of those were relaxed by a learned potential and then loosely by DFT, which in a few left the potential's cell as it was.", "The energies of the metals with a U, and of O₂, F₂ and Cl₂, each have a shift that is fitted to measured formation enthalpies.", "The states at the Fermi level are averaged over about 0.1 eV.", "A label such as I1 counts that element's sites, in the structure's order.", "The formation energy is relative to bcc Rb, bcc Li, Mn's fitted energy and solid I₂.", "Our list of phases has no other structure of this formula, so none was compared.", "r²SCAN+U+rVV10 can choose the wrong magnetic order, or give one to a crystal that really has none."], "caution": "Some of these results are doubtful; see the notes after them.", "structure": {"cell": {"a": 7.139, "c": 10.239}, "sites": [["Rb", "1a", 0, 0, 0], ["Li", "1b", 0, 0, 0.5], ["Mn", "2d", "1/3", "2/3", 0.2545], ["I", "2d", "1/3", "2/3", -0.0052], ["I", "6g", -0.0257, 0.3114, 0.3284]], "relaxed_in": "r²SCAN+U+rVV10 (U = 1.7 eV on Mn)", "before_relaxation": {"source": "a calculated one from the Alexandria database", "space_group": "P-3", "cell": {"a": 7.382, "c": 10.338}, "sites": [["Rb", "1a", 0, 0, 0], ["Li", "1b", 0, 0, 0.5], ["Mn", "2d", "1/3", "2/3", 0.253], ["I", "2d", "1/3", "2/3", 0.0025], ["I", "6g", 0, 0.325, 0.326]]}}, "values": {"formation_energy_eV_per_atom": -0.814, "energy_above_hull_meV_per_atom": 139, "band_gap_eV": 0.0, "states_at_fermi_level_per_eV_per_atom": 0.6, "unenhanced_sommerfeld_coefficient_mJ_per_K2_per_mol_of_atoms": 1.43, "density_g_per_cm3": 4.47, "volume_Å3_per_atom": 37.66, "magnetic_order": "ferromagnetic", "kind_of_order_is_decided_in_this_method": true, "net_moment_μB_per_formula_unit": 8.0, "formation_energy_with_spin_orbit_eV_per_atom": -0.816, "band_gap_with_spin_orbit_eV": 0.0, "states_at_fermi_level_with_spin_orbit_per_eV_per_atom": 0.63, "dimensions_of_bonding": 3, "is_polar": false, "nearest_neighbours_Å": {"Mn–I": 2.66, "Li–I": 2.91, "Rb–I": 4.09}, "neighbours": {"Rb": "12 I (6 at 4.09 and 6 at 4.12 Å) [RbI₁₂ cuboctahedron]", "Li": "6 I at 2.91 Å [LiI₆ octahedron]", "Mn": "4 I at 2.66 Å [MnI₄ tetrahedron]", "I1": "1 Mn at 2.66 Å and 3 Rb at 4.12 Å", "I2": "1 Mn at 2.66 Å, 1 Li at 2.91 Å and 1 Rb at 4.09 Å"}, "lowest_mixture_of_other_formulas": [{"formula": "MnI2", "space_group": "P-3m1", "share_of_atoms": 0.5, "formation_energy_eV_per_atom": -0.848, "structure_is_from": "the Materials Project"}, {"formula": "RbI3", "space_group": "Pnma", "share_of_atoms": 0.333, "formation_energy_eV_per_atom": -0.905, "structure_is_from": "the Materials Project"}, {"formula": "LiI", "space_group": "Fm-3m", "share_of_atoms": 0.167, "formation_energy_eV_per_atom": -1.365, "structure_is_from": "the Materials Project"}], "energy_above_that_mixture_meV_per_atom": 139}, "notes_on_the_results": {"notes": ["Through its 6 I, Li shares corners with 6 Mn. Through its 4 I, Mn shares corners with 3 Li. That count leaves out Rb.", "The Mn ions lie on a symmetry axis and, by a rough count from the net moment, may have their d level partly filled. Uniform strains that split it led to no clearly lower state, but no run started from a Jahn–Teller distortion that alternates from ion to ion. So r²SCAN+U+rVV10 could have missed a gap that needs such a distortion, or an order of the orbitals or charges.", "Occupations of the d shells' natural orbitals, out of 1 for each spin, with U = 1.7 eV on Mn: Mn, majority 1.00 × 2, 0.98 × 3 and minority 0.10, 0.09 × 2, 0.04 × 2.", "The electrons with a U may settle in several states, and this is the lowest that a search found in this cell.", "The crystal comes out as a metal with its U, which suits insulators: a U favours moments, and an order of charges or orbitals that would open a gap can be missed."]}, "run_times": {"relaxation_and_ground_state": ["The learned potential PET-OMat, first guess at the structure, which DFT may not use (12 atoms): 12 s on 4 vCPUs (AMD EPYC).", "r²SCAN+U+rVV10 single point, 4 runs (12 atoms, spin-polarised): from 17 s (18 k-points, light settings) to 22 s (24 k-points) on 4 vCPUs (Intel Xeon), summing to 75 s.", "r²SCAN+U+rVV10 single point, 13 runs (spin-polarised): from 11 s (12 atoms, 72 k-points, light settings) to 39 s (24 atoms, 36 k-points, light settings) on 16 vCPUs (Intel Xeon), summing to 4.5 min.", "r²SCAN+U+rVV10 search for the lowest filling of the orbitals, 3 runs (spin-polarised, light settings): from 28 s (12 atoms, 9 k-points) to 72 s (24 atoms, 4 k-points) on 4 vCPUs (Intel Xeon), summing to 2.5 min.", "r²SCAN+U+rVV10 relaxation, 5 runs (spin-polarised): from 36 s (12 atoms, 81 k-points, 8 steps) to 2.1 min (24 atoms, 54 k-points, 6 steps) on 16 vCPUs (Intel Xeon), summing to 6.0 min.", "r²SCAN+U+rVV10 single point with band energies, 3 runs (12 atoms, 192 k-points, spin-polarised): from 31 s (bands at 39 k-points) to 41 s (bands at 104 k-points) on 16 vCPUs (Intel Xeon), summing to 1.8 min.", "r²SCAN+U+rVV10 single point with density of states (12 atoms, 48 k-points, 384-point k-mesh for the density of states, spin-polarised): 36 s on 16 vCPUs (Intel Xeon).", "r²SCAN+U+rVV10+SOC single point with density of states (12 atoms, 48 k-points, 384-point k-mesh for the density of states): 55 s on 16 vCPUs (Intel Xeon).", "Together these used 3.9 vCPU-hours."]}}